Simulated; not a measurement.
{"step": "SiH3N(CH3)2* → N(CH3)2* + SiH3*", "face": "NiSi(010)", "about": "Part of a network of reactions for the thermal atomic layer deposition of NiSi on itself. The slab was cut from the crystal at rev-vdW-DF2's lattice (a = 5.156, b = 3.364, c = 5.600 Å), and is 6.7 Å thick, with its lowest 40% of atoms held and Ni and Si outermost. In rev-vdW-DF2 its surface energy is 16% above that of the lowest face that was tried, (111), at chemical potentials midway between those of the film's equilibria with its two neighbouring solids. In rev-vdW-DF2's tests of this slab with Cl, CO and an adatom, a finer k-mesh than the energies' moved an energy of adsorption by up to 0.01 eV (0.9%), a wider cell (where the site was the same) by 0.05 eV (3.9%), and more held layers by 0.03 eV (2.3%), where the percentages are of those energies' mean size. Large adsorbates in the wide cell also shift the top atoms sideways, by up to 0.5 Å, which those tests don't cover. ", "method": "Plane-wave PAW DFT in our DFT code. rev-vdW-DF2 made the structures and vibrations, from starts that learned potentials proposed, and r²SCAN+rVV10, optB88-vdW and RPBE are single points on those structures. optB88-vdW is close kin to rev-vdW-DF2, so their agreement shows little, and RPBE has no dispersion, so it binds large fragments too weakly. A star marks what is adsorbed. Each fragment is alone in its cell on a clean face, where a film that grows is crowded and rough. Energies are electronic, with no zero-point energy unless they say so. The slab is Ni40Si40, with its lowest 32 atoms held, in a cell of 1.16 nm² by 22.5 Å, with a dipole correction. Its k-mesh is 2×2 shifted for structures and 3×3 shifted for energies, which are extrapolated from a Gaussian smearing of 0.2 eV. Each energy had a search for lower electronic states. rev-vdW-DF2's also tested for a magnet, and the other methods have spin only where it found one. Wavenumbers are with the slab held still, so by the reduced mass the stretch of a bond to one of its atoms is too low, by up to about half where that atom is much the lighter. Reactants and products are each at their lowest found, and apart, from runs that aren't among those timed here. For a metal complex that any cycle doses, a whole silane, H2, O2, O3 and N2O, that is only among the forms in which it lands from the gas. Free molecules and solids were relaxed in rev-vdW-DF2 too, in cells and meshes of their own, and each method has one cutoff for them and the slab. Atoms count as bonded within 1.22 times the sum of their covalent radii plus 0.1 Å, and hollows of different stacking aren't told apart.", "search": "The learned potential PET-MAD began 18 scans and 40 guesses with the bonds half made, and refined the lowest, which it also tried at 24 other places. Another learned potential climbed from 32 copies of the lowest tops. DFT tried 4 of the lowest paths, and a lower one may exist. Moves between sites and conformers are taken to be faster than the step. One calculator jumped between all these structures, which is the likely cause of any warning on its trajectory's energy.", "known_errors": ["Against 15 barriers of small molecules on Ru, Rh, Ir and NiAl, derived from measurements (three are those of functionals that match molecular beams, one of them RPBE), the mean absolute error was 0.41 eV (46% of the mean size) in rev-vdW-DF2, 0.50 (55%) in r²SCAN+rVV10, 0.35 (39%) in optB88-vdW and 0.16 (18%) in RPBE. On average rev-vdW-DF2 put the 7 from the gas 0.56 eV (77%) too low, the 5 splittings on the surface 0.29 eV (31%) too low and the 3 recombinations 0.28 eV (22%) too high. In rev-vdW-DF2, 29 differences between them of over 0.2 eV (0.87 on average) were 58% off, and 86% had the right sign. So rev-vdW-DF2 missed our pass mark (0.2 eV and 25%, with differences under 50% off and 85% right in sign). RPBE met it. Trends between faces are barely tested. No measured case had a halogen, a precursor or a large ligand, or was on Mo or a silicide.", "A random 162 steps were searched again on PET-MAD alone, about three times as hard and from another seed. In rev-vdW-DF2 its top was over 0.1 eV lower (about 14% of a typical barrier) in 24, and that much higher in 11. Only 10 of the lower ones were converged saddles that lead to the products, and those were at most 0.5 eV lower.", "As a test of the program alone, VASP made r²SCAN+rVV10 single points on the same structures for 1099 steps of smaller fragments without spin. Its barriers differed from our DFT code's by a mean 0.004 eV (0.6% of their mean size), and by at most 0.03."], "outcome": "The top is a saddle that was converged on DFT's forces, with a negative curvature along its mode. DFT relaxations from its two sides gave the structures before and after it. Those could stop at 0.05 eV/Å, so either may be a shelf and no true minimum.", "top_above_the_reactants_eV": {"rev-vdW-DF2": 0.44, "r²SCAN+rVV10": 0.47, "optB88-vdW": 0.35, "RPBE": 0.31, "range": "0.16 eV, 41% of their mean size (0.12 eV without RPBE)"}, "top_above_the_free_molecule_eV": {"rev-vdW-DF2": -1.27, "r²SCAN+rVV10": -1.58, "optB88-vdW": -1.2, "RPBE": -0.09, "range": "1.49 eV, 144% of their mean size (0.38 eV without RPBE)", "signs": "agree"}, "reaction_energy_eV": {"rev-vdW-DF2": -0.11, "r²SCAN+rVV10": -0.1, "optB88-vdW": -0.2, "RPBE": -0.17, "range": "0.10 eV, 69% of their mean size (0.10 eV without RPBE)", "signs": "agree"}, "rates": {"about": "By transition-state theory, at kT/h over the highest in free energy of the top and the two sides, with no tunnelling, diffusion or count of equivalent paths. Where two fragments meet, a constant is per site, and is to be multiplied by both coverages. The adsorbate's atoms vibrate harmonically on a rigid slab, with imaginary modes and those under 50 cm⁻¹ raised to that, which understates the entropy of what is loosely bound.", "°C": [200, 300, 400], "forward": {"rev-vdW-DF2_zero_point_change_to_the_top_eV": -0.05, "rev-vdW-DF2_prefactor_over_the_top_at_300_°C_per_s": "4.9e+13", "log10_rate_constant_per_s": {"rev-vdW-DF2": [9.5, 10.3, 10.9], "r²SCAN+rVV10": [9.2, 10.1, 10.7], "optB88-vdW": [10.4, 11.1, 11.5], "RPBE": [10.8, 11.4, 11.8], "range": [1.6, 1.3, 1.1], "range_without_RPBE": [1.2, 1.0, 0.8]}}, "backward": {"rev-vdW-DF2_zero_point_change_to_the_top_eV": -0.04, "rev-vdW-DF2_prefactor_over_the_top_at_300_°C_per_s": "1.2e+13", "log10_rate_constant_per_s": {"rev-vdW-DF2": [7.5, 8.5, 9.2], "r²SCAN+rVV10": [7.4, 8.4, 9.1], "optB88-vdW": [7.6, 8.6, 9.3], "RPBE": [8.3, 9.2, 9.8], "range": [0.9, 0.8, 0.7], "range_without_RPBE": [0.2, 0.2, 0.2]}}, "from_the_gas": {"about": "Of an ideal gas that is trapped at every collision, and then either leaves or takes this step, on 15 sites a nm².", "collisions_per_site_and_s_at_10_Pa": [9300.0, 8500.0, 7800.0], "log10_chance_per_collision": {"rev-vdW-DF2": [0.0, 0.0, 0.0], "r²SCAN+rVV10": [0.0, 0.0, 0.0], "optB88-vdW": [0.0, 0.0, 0.0], "RPBE": [-4.2, -4.3, -4.4], "range": [4.2, 4.3, 4.4], "range_without_RPBE": [0.0, 0.0, 0.0]}}}, "in_rev-vdW-DF2": {"apart": {"SiH3N(CH3)2*": "N to 1 Si; Si to 2 Ni and 1 Si; H to 1 Ni (×2)", "N(CH3)2*": "N to 2 Si", "SiH3*": "Si to 1 Ni and 1 Si; H to 1 Ni"}, "along_the_path": {"before": {"eV_against_the_top_on_the_structures_mesh": -0.45, "parting_N5–Si10_Å": 2.04, "bonded": "N to 1 Si; Si to 2 Ni and 1 Si; H to 1 Ni (×2)"}, "top": {"eV_against_the_top_on_the_structures_mesh": 0.0, "parting_N5–Si10_Å": 3.06, "bonded": "N to 1 Si; Si to 2 Ni and 1 Si; H to 1 Ni"}, "after": {"eV_against_the_top_on_the_structures_mesh": -0.16, "parting_N5–Si10_Å": 3.5, "bonded": "N to 1 Si; Si to 2 Ni; H to 1 Ni"}}, "at_the_top": {"bonds_to_the_slab_Å": {"N5–Si(s)": [1.76], "Si10–Ni(s)": [2.35, 2.47], "Si10–Si(s)": [2.57], "H13–Ni(s)": [1.67]}, "own_bonds_Å": {"C1–N5": 1.45, "N5–C6": 1.47, "Si10–H11": 1.49, "Si10–H12": 1.52, "Si10–H13": 1.62}, "bader_charge_e": -0.7, "bader_charges_e": {"C1": 0.34, "N5": -1.41, "C6": 0.32, "Si10": 1.83}, "work_function_eV": {"clean": 5.01, "with_it": 4.49}, "d_band_centre_of_the_bonded_atoms_when_clean_eV": -1.77, "largest_move_of_a_slab_atom_Å": 0.29, "wavenumbers_cm-1": "153i 77 107 118 148 167 219 241 254 274 301 339 421 515 550 696 905 922 1032 1061 1106 1130 1219 1280 1380 1386 1404 1412 1426 1446 1463 2015 2148 2850 2878 2891 2932 2948 2951", "structure_Å": "C1 0.00 0.00 2.49; H2 -0.48 0.15 3.47; H3 -0.64 -0.69 1.91; H4 0.97 -0.51 2.64; N5 0.14 1.27 1.80; C6 0.81 2.26 2.66; H7 1.84 1.96 2.92; H8 0.24 2.39 3.59; H9 0.85 3.24 2.15; Si10 -2.72 2.37 1.84; H11 -1.82 2.57 3.00; H12 -4.05 2.84 2.38; H13 -2.81 0.75 1.78; Si(s) 0.52 1.42 0.09; Si(s) -1.66 3.95 0.11; Ni(s) -3.84 3.12 -0.09; Ni(s) -3.20 0.63 0.16"}}, "doubts": ["Some of these results are doubtful; see the notes after them."], "notes_on_the_results": {"doubts": ["SiH3* has a pose 0.10 eV lower in rev-vdW-DF2 that counts as broken, though its Si–H distance is only 2.08 Å, so its energy depends on where a bond is taken to end."]}, "run_times": ["a search for a fragment's poses with the learned potential PET-MAD (93 atoms): 913 s on 16 vCPUs (Intel Xeon).", "a search for a step's saddles with the learned potential PET-MAD (93 atoms): 1,109 s on 16 vCPUs (Intel Xeon).", "rev-vdW-DF2 search for a saddle and its ends in our DFT code, with the learned potential PET-MAD choosing the steps, 2 runs (93 atoms): 630 to 1,540 s each on 16 vCPUs (AMD EPYC, Intel Xeon).", "rev-vdW-DF2 relaxation of a slab in our DFT code (80 atoms): 40 s on 16 vCPUs (Intel Xeon).", "rev-vdW-DF2 single point on a slab in our DFT code, with a search for lower electronic states, 3 runs (80 to 93 atoms): 25 to 288 s each on 16 vCPUs (AMD EPYC, Intel Xeon).", "r²SCAN+rVV10 single point on a slab in our DFT code, with a search for lower electronic states, 2 runs (80 to 93 atoms): 150 to 243 s each on 16 vCPUs (AMD EPYC, Intel Xeon).", "optB88-vdW single point on a slab in our DFT code, with a search for lower electronic states, 2 runs (80 to 93 atoms): 48 to 80 s each on 16 vCPUs (Intel Xeon).", "RPBE single point on a slab in our DFT code, with a search for lower electronic states, 2 runs (80 to 93 atoms): 28 to 73 s each on 16 vCPUs (AMD EPYC, Intel Xeon).", "searches for saddles and their ends with a learned potential, and not DFT (93 atoms): 22 s on one shared H100.", "rev-vdW-DF2 force constants of an adsorbate by finite differences in our DFT code, 3 runs (93 atoms): 326 to 1,491 s each on 16 vCPUs (AMD EPYC, Intel Xeon)."]}